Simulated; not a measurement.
{"compound": "Y(C12H24N3)3", "formula": "C36H72N9Y", "g_per_mol": 719.9, "ligands_with_charges_guessed_from_their_bond_lengths": {"C12H24N3": "CC(C)N=C([N-]C(C)C)N1CCCCC1, bound by 2 N in the start"}, "crystal": "This packing is hypothetical. The start is the measured structure of Ce(C12H24N3)3 (at 100 K, Qiao et al., 2018, doi:10.1021/jacs.7b13339; COD 4131936), with its Ce replaced by Y. A real crystal of the compound, if there is one, may pack or join in another way, which would probably make it less volatile. As it's used here, it's in P-1 and is made of molecules, with 2 C36H72N9Y in a primitive cell.", "method": "Plane-wave PAW DFT in VASP 6.6.1, at 520 eV, without spin–orbit coupling. rev-vdW-DF2 relaxed the crystal, with its cell and in its starting symmetry unless a mode at Γ proved clearly unstable, and the free molecule. r²SCAN-D4, r²SCAN+rVV10 and, in all but the dearest crystals, PBE0-D4 are single points on those structures. The compound is taken to stay this crystal and to evaporate whole: melting, other crystal forms, the loss of a ligand and decomposition weren't calculated, so a value doesn't show that it can be sublimed. Each molecule is in a cube that keeps it over 9 Å from its images, with a dipole correction. The crystal's k-mesh is 2×2×1 for its energies, in a primitive cell of 10.0×11.8×17.5 Å, and repeats over at least 10.5 Å for its relaxation. PBE0's exact exchange is cut off at 7 Å in both phases. No larger or smaller molecule was tried in the vapour. Its vibrations weren't calculated, so it has no vapour pressure, and the crystal's stability is untested.", "known_errors": ["In a check against measurements, rev-vdW-DF2 met our marks for enthalpies and temperatures, but missed our mark for changes between like compounds. They're mostly halides, carbonyls, cyclopentadienyls and β-diketonates, with no amide or alkoxide. Some vibrations, single points and gases' shapes were redone after its first scores.", "On 69 measured crystals the enthalpy's mean error was 13% in rev-vdW-DF2, 13% in r²SCAN-D4, 19% in r²SCAN+rVV10 and 11% in PBE0-D4, with biases of +8%, +3%, +17% and +3%. Part of that is the measurements', as two of one compound differ by 13% on average, in the 39 that have several. In rev-vdW-DF2 the change between 92 like pairs was off by 14 kJ/mol (81% of its mean size), with the right sign in 40 of the 53 changes of 10 kJ/mol or more.", "On 29, the kelvins at which a measured pressure is reached were off by 8%, 12%, 8% and 12%, in that order of methods, and the pressures by a mean 1.0, 1.6, 1.0 and 1.7 powers of ten. For the 16 metal-organics, hypothetical packings included, log10 of the calculated pressure over the measured one averaged +1.2, +1.9, +0.1 and +2.4, and 9 M(acac)3's entropies of sublimation were 12 to 20% too high, which r²SCAN+rVV10's high enthalpies offset.", "Hypothetical packings were off by 24% in 25 enthalpies and 15% in 6 temperatures, in rev-vdW-DF2. The worst temperature, ZrBr4's, was off by -44%.", "A second DFT program, our DFT code, repeated 44 early crystals' static energies on the same structures. It differed by a mean 1.5% in r²SCAN+rVV10, but was always lower in rev-vdW-DF2: by 4 to 7% for compounds with carbon, and by up to 18% for halides.", "In small crystals, 680 eV (six tested) or finer grids (five) moved the static energies by 0.6% at most. Another 3 Å on the least vacuum and the mesh's least repeat (eleven) moved them by up to 0.3%, or 2% in SbI3. A larger cell for the vibrations moved six crystals' entropies by up to 1.6%, and their lowest optical modes by up to 7%, but in 39 whose first cell had forces of over 0.04 eV/Å it moved the entropy by up to 6%, and in 17 of those a low mode by 10 to 58%. ", "For a random 30 early molecules of over 35 atoms, a longer search of the gas's shapes, from another seed, gained at most 0.6 kJ/mol (0.3% of the static energy). "], "spin": {"net_unpaired_electrons": "0", "about": "No other spin of the crystal's own molecule was calculated."}, "sublimation": [{"change": "Y(C12H24N3)3, crystal → Y(C12H24N3)3, gas", "static_energy_kJ_per_mol": {"rev-vdW-DF2": 183.6, "r²SCAN-D4": 157.3, "r²SCAN+rVV10": 190.2, "PBE0-D4": 145.6, "range": "44.6 kJ/mol, 26% of their mean size"}, "enthalpy_at_298_K_kJ_per_mol_guessed_as_2RT_less": {"rev-vdW-DF2": 178.7, "r²SCAN-D4": 152.3, "r²SCAN+rVV10": 185.3, "PBE0-D4": 140.6, "range": "44.7 kJ/mol, 27% of their mean size"}}], "parts_of_the_first_static_energy_kJ_per_mol": {"parting_the_rigid_molecules_in_rev-vdW-DF2": 193.2, "their_relaxing_in_the_gas_in_rev-vdW-DF2": -9.6, "the_D4_term_of_r²SCAN-D4": 121.0, "the_D4_term_of_PBE0-D4": 184.0}, "in_rev-vdW-DF2": {"mean_bonds_Å": {"relaxed_crystal": {"Y–N": 2.384}, "gas": {"Y–N": 2.378}}, "crystal": {"density_g_per_cm3": 1.176, "short_contacts_between_molecules_Å": {"H···H": 2.21, "C···H": 2.78, "C···C": 3.51}, "space_group": "P-1", "hall_symbol": "-P 1", "cell_Å_and_degrees": [9.966, 11.785, 17.537, 81.809, 85.8, 88.528], "fractional_sites": "Y 0.3511 0.2611 0.2868; N 0.6066 0.0330 0.1776; N 0.2220 0.5460 0.1346; N 0.2464 0.2464 0.5235; N 0.3976 0.0775 0.2467; N 0.5610 0.2122 0.2252; N 0.2099 0.3441 0.1872; N 0.3362 0.4618 0.2443; N 0.2025 0.2056 0.3975; N 0.4094 0.2702 0.4141; C 0.2335 0.9235 0.2469; C 0.3593 0.9379 0.3643; C 0.6221 0.3775 0.1281; C 0.7799 0.3032 0.2286; C 0.1193 0.1845 0.1348; C 0.2838 0.3145 0.0524; C 0.2862 0.5687 0.3534; C 0.4997 0.6051 0.2686; C 0.0025 0.3305 0.3793; C 0.9956 0.1160 0.3761; C 0.6116 0.1518 0.4381; C 0.6111 0.3638 0.4453; C 0.5525 0.9580 0.1285; C 0.7386 0.9978 0.2046; C 0.0909 0.5616 0.1031; C 0.3291 0.6140 0.0898; C 0.1909 0.1489 0.5757; C 0.2902 0.3393 0.5619; C 0.6497 0.9516 0.0575; C 0.8418 0.9857 0.1372; C 0.0487 0.6883 0.0947; C 0.2933 0.7418 0.0772; C 0.0741 0.1851 0.6293; C 0.1712 0.3837 0.6102; C 0.7882 0.9093 0.0829; C 0.1548 0.7626 0.0447; C 0.1124 0.2861 0.6692; C 0.3660 0.9575 0.2758; C 0.6730 0.2696 0.1778; C 0.1687 0.3074 0.1160; C 0.3514 0.5724 0.2711; C 0.0565 0.2118 0.4120; C 0.5274 0.2551 0.4594; C 0.5224 0.1063 0.2171; C 0.2551 0.4508 0.1879; C 0.2867 0.2393 0.4460; H 0.1503 0.9777 0.2670; H 0.2102 0.8333 0.2691; H 0.2375 0.9344 0.1833; H 0.4583 0.9526 0.3851; H 0.3299 0.8491 0.3869; H 0.2858 0.9975 0.3882; H 0.5535 0.3556 0.0862; H 0.7068 0.4262 0.0961; H 0.5664 0.4333 0.1652; H 0.7373 0.3665 0.2648; H 0.8674 0.3422 0.1932; H 0.8162 0.2290 0.2675; H 0.2017 0.1274 0.1562; H 0.0841 0.1547 0.0830; H 0.0353 0.1780 0.1796; H 0.3237 0.4018 0.0381; H 0.2496 0.2887 0.9990; H 0.3670 0.2562 0.0718; H 0.1775 0.5528 0.3546; H 0.2998 0.6503 0.3757; H 0.3320 0.4987 0.3922; H 0.5556 0.5400 0.3060; H 0.5092 0.6885 0.2894; H 0.5489 0.6118 0.2097; H 0.0446 0.3967 0.4087; H 0.0318 0.3498 0.3168; H 0.8920 0.3353 0.3876; H 0.8851 0.1162 0.3849; H 0.0234 0.1262 0.3134; H 0.0349 0.0320 0.4018; H 0.5538 0.0723 0.4530; H 0.7042 0.1412 0.4694; H 0.6393 0.1633 0.3754; H 0.6450 0.3823 0.3836; H 0.7008 0.3548 0.4791; H 0.5511 0.4381 0.4606; H 0.4529 0.9918 0.1124; H 0.5384 0.8690 0.1591; H 0.7294 0.9135 0.2424; H 0.7707 0.0600 0.2405; H 0.0177 0.5093 0.1423; H 0.0918 0.5328 0.0451; H 0.3468 0.5842 0.0325; H 0.4226 0.5975 0.1192; H 0.2718 0.1082 0.6117; H 0.1600 0.0841 0.5413; H 0.3308 0.4074 0.5175; H 0.3717 0.3104 0.6006; H 0.6093 0.8934 0.0210; H 0.6578 0.0374 0.0229; H 0.9372 0.9504 0.1597; H 0.8633 0.0715 0.1050; H 0.0349 0.7153 0.1527; H 0.9508 0.6984 0.0689; H 0.3721 0.7871 0.0375; H 0.2935 0.7759 0.1326; H 0.0441 0.1111 0.6725; H 0.9860 0.2100 0.5954; H 0.0937 0.4200 0.5712; H 0.2046 0.4537 0.6396; H 0.8602 0.9055 0.0324; H 0.7789 0.8205 0.1135; H 0.1258 0.8543 0.0407; H 0.1596 0.7406 0.9852; H 0.1887 0.2574 0.7110; H 0.0239 0.3165 0.7028; H 0.4467 0.9001 0.2560; H 0.7197 0.2115 0.1387; H 0.0837 0.3606 0.0928; H 0.2981 0.6399 0.2337; H 0.0270 0.1983 0.4745; H 0.4965 0.2369 0.5217"}, "gas": {"Y(C12H24N3)3": {"search": "The learned potential OrbMol-v2 relaxed 40 shaken starts, with any groups turned, and no other isomer tried. DFT relaxed the shape that it has in the crystal's start, and the potential's lowest. The first ended lower, by 0.6 kJ/mol.", "ligand_atoms_at_bonding_distance": "Y has 6 N", "dipole_D": 0.18, "structure_Å": "Y -0.020 -0.065 -0.094; N -2.549 -2.855 -1.979; N -0.465 0.722 4.019; N 3.032 2.041 -2.090; N -0.388 -2.169 -1.144; N -2.122 -0.706 -1.001; N 0.131 -0.734 2.184; N -0.683 1.333 1.709; N 2.271 0.329 -0.592; N 0.700 1.573 -1.663; C 1.162 -4.071 -1.031; C 1.346 -2.363 -2.874; C -3.789 -0.350 0.772; C -3.960 0.860 -1.433; C 1.371 -2.702 2.970; C -1.061 -2.880 2.335; C 0.466 3.485 1.391; C -2.051 3.353 1.451; C 3.402 0.682 1.564; C 4.087 -1.198 0.031; C -0.520 1.099 -3.742; C -0.734 3.334 -2.599; C -2.468 -4.277 -1.680; C -3.340 -2.520 -3.158; C 0.524 0.283 4.992; C -1.726 1.181 4.589; C 4.084 1.366 -2.840; C 2.940 3.476 -2.318; C -3.875 -4.853 -1.500; C -4.756 -3.098 -3.078; C 0.820 1.414 5.981; C -1.515 2.288 5.625; C 5.456 2.002 -2.599; C 4.278 4.142 -1.987; C -4.716 -4.595 -2.754; C -0.472 1.869 6.666; C 5.401 3.517 -2.820; C 0.385 -3.117 -1.944; C -3.534 -0.437 -0.740; C 0.022 -1.978 2.945; C -0.747 2.764 1.996; C 3.553 0.235 0.103; C 0.204 2.163 -2.905; C -1.684 -1.917 -1.391; C -0.348 0.431 2.649; C 2.003 1.316 -1.466; H 1.856 -3.499 -0.395; H 1.753 -4.790 -1.620; H 0.485 -4.635 -0.371; H 0.782 -1.754 -3.597; H 1.982 -3.066 -3.439; H 1.995 -1.690 -2.290; H -3.586 -1.321 1.250; H -4.835 -0.074 0.982; H -3.125 0.403 1.229; H -3.377 1.709 -1.042; H -5.027 1.069 -1.258; H -3.789 0.808 -2.520; H 1.688 -2.941 1.941; H 1.306 -3.645 3.535; H 2.154 -2.076 3.426; H -2.046 -2.393 2.397; H -1.117 -3.843 2.869; H -0.839 -3.075 1.273; H 1.397 3.125 1.856; H 0.399 4.574 1.550; H 0.524 3.288 0.308; H -2.098 3.223 0.358; H -2.119 4.431 1.669; H -2.930 2.853 1.888; H 3.112 1.743 1.612; H 2.619 0.089 2.064; H 4.349 0.557 2.116; H 5.060 -1.283 0.539; H 3.384 -1.890 0.522; H 4.209 -1.528 -1.013; H 0.182 0.308 -4.047; H -0.957 1.542 -4.653; H -1.328 0.633 -3.153; H -1.593 2.982 -2.005; H -1.122 3.785 -3.526; H -0.222 4.117 -2.019; H -1.864 -4.405 -0.770; H -1.965 -4.840 -2.499; H -2.837 -2.935 -4.062; H -3.354 -1.427 -3.272; H 1.431 -0.022 4.451; H 0.165 -0.598 5.571; H -2.234 0.321 5.085; H -2.382 1.511 3.771; H 3.851 1.427 -3.929; H 4.079 0.301 -2.571; H 2.129 3.875 -1.691; H 2.691 3.707 -3.379; H -3.803 -5.934 -1.296; H -4.350 -4.378 -0.622; H -5.276 -2.918 -4.034; H -5.323 -2.568 -2.293; H 1.277 2.260 5.436; H 1.553 1.063 6.727; H -2.478 2.522 6.109; H -1.175 3.207 5.115; H 6.197 1.535 -3.270; H 5.778 1.795 -1.563; H 4.490 4.013 -0.910; H 4.204 5.225 -2.184; H -5.738 -4.989 -2.629; H -4.267 -5.141 -3.605; H -0.274 2.696 7.367; H -0.873 1.031 7.268; H 5.210 3.723 -3.891; H 6.372 3.977 -2.577; H -0.284 -3.715 -2.588; H -4.156 -1.262 -1.126; H -0.283 -1.769 3.986; H -0.713 2.934 3.086; H 4.290 0.908 -0.368; H 1.043 2.537 -3.517"}}}, "run_times": ["r²SCAN single point on a molecule, to choose its spin, in VASP (118 atoms): 110 s on 32 vCPUs (Intel Xeon).", "rev-vdW-DF2 relaxation of a crystal and its cell in VASP (236 atoms): 1,415 s on 32 vCPUs (Intel Xeon).", "single points on a crystal, up to r²SCAN+rVV10, in VASP (236 atoms): 1,173 s on 32 vCPUs (AMD EPYC).", "single points on a crystal, up to PBE0, in VASP (236 atoms): 5,658 s on 32 vCPUs (Intel Xeon).", "rev-vdW-DF2 single point on a molecule in its crystal's shape, in VASP (118 atoms): 495 s on 32 vCPUs (AMD EPYC).", "a search of a molecule's shapes, with the learned potential OrbMol-v2 (118 atoms): 1,138 s on 8 vCPUs (AMD EPYC).", "rev-vdW-DF2 relaxation of a molecule in VASP, 2 runs (118 atoms): 3,322 to 5,185 s each on 32 vCPUs (AMD EPYC, Intel Xeon).", "single points on a molecule, up to r²SCAN+rVV10, in VASP (118 atoms): 1,376 s on 32 vCPUs (AMD EPYC).", "single points on a molecule, up to PBE0, in VASP (118 atoms): 4,457 s on 32 vCPUs (Intel Xeon)."]}